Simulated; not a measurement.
{"formula": "Ca2NiAl4Si2", "space_group": "I4/mmm", "property": "electric field gradients and quadrupole couplings", "method": {"name": "r²SCAN", "program": "our DFT code", "known_error": "In our tests on 74 crystals, 83 quadrupole couplings of various elements lay typically 10% from the measured ones, and within 25% four times in five, though small ones can be far off."}, "notes": ["The gradients are for atoms at rest. Vzz is the tensor's principal value of largest size. A coupling is the size of eQVzz/h, for the isotope's tabulated quadrupole moment Q (Stone, IAEA, INDC(NDS)-0833, 2021).", "The gradient at Ni is less sure than the known error says. In our repeats of gradients over 0.3 × 10²¹ V/m² that passed our other checks, our DFT code's and VASP's sizes differed by over a quarter at 17 of 48 sites of Ni and 12 of 44 of Ir, against 4% of all others."], "caution": "Some of these results are doubtful; see the notes after them.", "values": {"sites": {"Ca": {"Vzz_1e21_V_per_m2": 0.92, "asymmetry": 0.0, "isotope": "43Ca", "quadrupole_coupling_size_MHz": 0.904, "highest_NQR_line_MHz": 0.194}, "Ni": {"Vzz_1e21_V_per_m2": -0.01}, "Al": {"Vzz_1e21_V_per_m2": 2.88, "asymmetry": 0.7, "Vzz_axis": "at right angles to c", "isotope": "27Al", "quadrupole_coupling_size_MHz": 10.2, "highest_NQR_line_MHz": 2.84}, "Si": {"Vzz_1e21_V_per_m2": -0.24, "asymmetry": 0.0}}}, "structure": {"cell": {"a": 4.121, "c": 19.726}, "sites": [["Ca", "4e", 0, 0, 0.1872], ["Ni", "2a", 0, 0, 0], ["Al", "8g", 0, 0.5, 0.0664], ["Si", "4e", 0, 0, 0.3487]], "relaxed_in": "r²SCAN", "starting_structure": "a calculated one, made by putting other elements into a structure from the Materials Project or the Crystallography Open Database and relaxing it with the learned potential PET-OMat"}, "ground_state": {"method": "r²SCAN", "program": "our DFT code", "energy_above_hull_meV_per_atom": 0, "magnetic_order": "none"}, "notes_on_the_results": {"notes": ["By Löwdin's projections, Al's p orbital along the axis of Vzz holds 0.58 electrons, and the two across it 0.80 each on average. These counts move charge from anions to cations, so they compare only between sites with like neighbours, and to about 0.03 electron. In our tests such counts followed large changes of a gradient, but not always those of about 10%.", "At Ca, Ni and Si, a coarser mesh of k-points may change the gradient by up to a quarter, or by 0.04 × 10²¹ V/m² where it is small.", "At Ni the asymmetry comes out as 0.00, and 61Ni's coupling and highest NQR line as 0.029 and 0.015 MHz. Only Vzz is given as a value, and it shows only that the gradient is near zero, since in a metal so small a one may be mostly the k-mesh's noise."]}, "run_times": {"this_property": ["Our DFT code, r²SCAN single point with electric field gradients (9 atoms, 2,352 k-points): 9 s on 16 vCPUs (AMD EPYC).", "Our DFT code, r²SCAN single point with electric field gradients (9 atoms, 1,152 k-points): 33 s on 4 vCPUs (AMD EPYC).", "Our DFT code, r²SCAN single point (9 atoms, 576 k-points): 13 s on 4 vCPUs (AMD EPYC).", "Together these used 5.5 vCPU-minutes."]}}